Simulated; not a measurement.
{"formula": "Gd3Mg3CuIn2", "space_group": "P-62m", "property": "Mössbauer parameters", "of": {"nucleus": "155Gd"}, "method": {"name": "r²SCAN", "program": "dft", "known_error": "In our tests its isomer shifts missed 17 measured ones by 0.02 mm/s on average, of a range of 0.7."}, "notes": ["The parameters are for atoms at rest. Velocities are for the γ ray of 86.5 keV. The coupling is eQVzz, for the ground level's tabulated quadrupole moment Q of +1270 mb (Stone, IAEA, INDC(NDS)-0833, 2021).", "The isomer shift is against a source in SmPd₃, from the density at the nucleus by a straight line that is fitted to the measured shifts of 17 sites. Thirteen of those sites are in closely related silicides, and none is in an oxide. In our tests on three metals, Vzz was 0.4 to 1.6 times the measured one.", "Spin–orbit coupling is left out, which can move the gradients at and beside Gd and In. In our tests it moved some heavy elements' by next to nothing, and Bi's in Bi₂Se₃ by over half.", "The gradients are those of the magnetic state, whose order, uneven filling of the orbitals or slight distortion can give a site a gradient or an asymmetry that the structure's symmetry forbids.", "Where the asymmetry is near 1, the signs and Vzz's axis say little.", "A range runs over a site's atoms, which the magnetic state makes differ.", "The remaining notes are on the crystal's structure and ground state.", "r²SCAN can choose the wrong magnetic order in a metal."], "values": {"sites": {"Gd": {"isomer_shift_mm_per_s": 0.4, "quadrupole_coupling_mm_per_s": -3.9, "Vzz_1e21_V_per_m2": -8.87, "asymmetry": {"from": 0.86, "to": 0.89}, "Vzz_axis": "at right angles to c"}}}, "structure": {"cell": {"a": 7.509, "c": 4.532}, "sites": [["Gd", "3f", 0.4046, 0, 0], ["Mg", "3g", 0.7669, 0, 0.5], ["Cu", "1a", 0, 0, 0], ["In", "2d", "1/3", "2/3", 0.5]], "relaxed_in": "r²SCAN", "starting_structure": "a calculated one from the Open Quantum Materials Database"}, "ground_state": {"method": "r²SCAN", "program": "dft", "energy_above_hull_meV_per_atom": 4, "magnetic_order": "antiferromagnetic"}, "notes_on_the_results": {"notes": ["No hyperfine field is given, since in our tests at Eu and Gd its contact part was 3 to 8 times the whole measured field."]}, "run_times": {"this_property": ["r²SCAN single point with electric field gradients, 2 runs (18 atoms, spin-polarised): 2.1 min (240 k-points) and 6.1 min (576 k-points) on 16 vCPUs (Intel Xeon)."]}}